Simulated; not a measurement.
{"formula": "ZnAl2VO6", "space_group": "C2/c", "property": "effective masses", "method": {"name": "r²SCAN+U without spin–orbit coupling or phonons, as the bare bands' conductivity masses, averaged over each edge's carriers at 300 K", "program": "The DFT code and BoltzTraP2 26.3.1"}, "notes": ["A carrier's mass is the harmonic mean over directions.", "The distance to the next band is the least at one k-point, among the states within 0.1 eV of the edge.", "A density-of-states mass is that of one band with both spins which would hold as many carriers.", "The moments are held in their order, which a real crystal may have lost at 300 K. Another order, even of nearly the same energy, can halve or double a heavy mass.", "These masses can depend strongly on the U, and with the same U two codes differed by a quarter in one of our tests. Real carriers in such a crystal may hop as small polarons, which are left out.", "Coordinates of k are in the reciprocal axes of the conventional cell.", "The remaining notes are on the crystal's structure and ground state.", "r²SCAN+U can choose the wrong magnetic order, or give one to a crystal that really has none.", "A U can give moments to a compound with one d electron that really has none, as it does the metal SrVO₃, and VO₂, whose ions really pair."], "caution": "Some of these results are doubtful; see the notes after them.", "values": {"electron_mass_mₑ": 5.1, "electron_masses_by_direction_mₑ": {"at 2° from c": 2.9, "at 2° from the normal to the bc plane": 4.7, "along b": 30}, "electron_density_of_states_mass_mₑ": 4.9, "effective_density_of_conduction_states_at_300_K_per_cm3": 2.7e+20, "conduction_bottom_at": "near k = (0, 0.48, 0)", "distance_to_the_next_conduction_band_of_its_spin_eV": 0.08, "distance_to_the_conduction_bottom_of_the_other_spin_eV": 0.77, "hole_mass_mₑ": 5.6, "hole_masses_by_direction_mₑ": {"along c": 2.1, "along b": 27, "normal to the bc plane": 38}, "hole_density_of_states_mass_mₑ": 6.1, "effective_density_of_valence_states_at_300_K_per_cm3": 3.7e+20, "valence_top_at": "near k = (0, 0.48, 0)", "distance_to_the_next_valence_band_of_its_spin_eV": 0.09, "distance_to_the_valence_top_of_the_other_spin_eV": 1.38}, "structure": {"cell": {"a": 10.142, "b": 8.097, "c": 5.672, "beta": 111.24}, "sites": [["Zn", "4e", 0, 0.2041, 0.25], ["Al", "8f", 0.2163, 0.0885, 0.7506], ["V", "4e", 0, 0.5977, 0.25], ["O", "8f", 0.0957, 0.3951, 0.1408], ["O", "8f", 0.1431, 0.2877, 0.7383], ["O", "8f", 0.1484, 0.0404, 0.4272]], "relaxed_in": "r²SCAN+U (U = 1 eV on V)", "starting_structure": "a calculated one from the Alexandria database"}, "ground_state": {"method": "r²SCAN+U", "program": "dft", "energy_above_hull_meV_per_atom": 104, "magnetic_order": "ferromagnetic"}, "notes_on_the_results": {"notes": ["The gap of these bands, 1.34 eV, is well under HSE06's, 2.92, but HSE06 can overstate the gaps of such compounds, so either may be the nearer."], "on_the_method": {"known_error": "We have no test on magnets or on bands as narrow as its electrons' and holes', whose masses depend strongly on the functional and the U, and whose real carriers often hop as small polarons."}}, "run_times": {"this_property": ["r²SCAN+U single point with band energies, 5 runs (20 atoms, 240 k-points, spin-polarised): from 20 s (bands at 1 k-point) to 59 s (bands at 320 k-points) on 16 vCPUs (AMD EPYC), summing to 3.0 min.", "BoltzTraP2, band interpolation and Boltzmann transport (20 atoms, 4 bands, 336 irreducible k-points): 4 s on 4 vCPUs (AMD EPYC).", "Together these used 48 vCPU-minutes."]}}